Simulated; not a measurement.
{"material": "amorphous W₆₉Y₃₁", "family": "amorphous metals", "design": {"base": "W", "second": "Y", "second_percent": 31, "third": null, "third_percent": 0, "fourth": null, "fourth_percent": 0}, "nominal_atomic_percent": {"W": 69.0, "Y": 31.0}, "method": "One cell of this glass, which learned potentials quenched from the melt and DFT then relaxed. One cell's values scatter about the glass's. So fast a quench leaves more disorder than a real glass has, and the composition may really crystallise or unmix. VASP then calculated the cells in r²SCAN at one k-point, without spin. A cell counts as relaxed if no force is over 0.15 eV/Å. A learned potential proposes how the ions follow a strain, and directions in which it slides are pinned. That can leave one cell's modulus a fifth too high. The moduli are Voigt's averages, an upper bound. Neighbours are counted within the mean of their solid-angle shells, and their means are over the atoms. The mean bond length is over all those pairs. The check against measurements used each kind of bond's median instead, and not this mean. The formation energy is from the elements' crystals and molecules, whose runs had their own cutoff and k-meshes, with no correction.", "check_against_measurements": {"summary": "Against measurements on amorphous metals, this method's mean error, and its root-mean-square error in a change, were: density 3% high and 9% (31 cases); Young's modulus 9% low and 17% (58 cases, and 2 with no value). Over amorphous materials of all sorts, they were 1% high and 2% for 50 bond lengths, and 1% high and 13% for 53 coordination numbers. No formation energy or thermal conductivity was compared. Magnetisations were compared almost only for alloys rich in Fe, Co and Ni. The spins start parallel, so a dilute alloy can keep a moment here and really be no ferromagnet, as Co₄₅Y₅₅ did, with 0.12 T.", "properties": {"density": {"bar": "missed, with an error in a change of 9%, against a bar of 5.5% and 80% for predicting no change", "least_change_taken_as_resolved": "10%"}, "Young's modulus": {"bar": "missed, with an error in a change of 17% (20% among films), against a bar of 11% and 81% for predicting no change", "least_change_taken_as_resolved": "22%"}}}, "atoms_in_the_cell": {"W": 71, "Y": 32}, "density_g_per_cm3": 12.174, "youngs_modulus_gpa": null, "mean_coordination": 12.35, "mean_bond_length_angstrom": 3.115, "formation_energy_ev_per_atom": 0.472, "bulk_modulus_gpa": null, "shear_modulus_gpa": null, "failures": [], "structure_from_the_learned_potential": {"cubic_cell_side_angstrom": 12.986, "positions_angstrom": {"W": [[3.501, 5.088, 6.114], [11.945, 3.162, 4.76], [9.932, 8.675, 4.458], [0.712, 11.823, 7.739], [10.463, 0.096, 1.548], [9.576, 4.106, 5.474], [8.408, 4.912, 12.688], [5.265, 1.347, 7.546], [11.412, 0.191, 4.238], [1.829, 4.837, 1.468], [7.589, 6.433, 4.195], [3.29, 10.251, 7.243], [6.713, 0.631, 5.399], [3.49, 7.768, 6.438], [0.171, 7.541, 8.667], [3.28, 12.151, 3.319], [3.492, 4.859, 10.342], [7.513, 8.952, 5.675], [12.655, 2.031, 2.249], [7.643, 6.689, 8.347], [2.662, 8.989, 4.22], [8.237, 8.586, 2.515], [11.838, 5.134, 9.612], [1.112, 3.532, 6.344], [1.026, 6.995, 2.889], [9.158, 5.999, 10.512], [9.472, 9.465, 7.273], [9.357, 4.619, 8.162], [2.99, 7.841, 9.217], [5.95, 6.678, 6.064], [9.305, 6.62, 6.11], [10.072, 2.447, 2.985], [4.751, 10.642, 4.959], [5.517, 8.364, 4.157], [11.839, 6.118, 4.365], [10.393, 7.273, 8.556], [1.196, 1.261, 4.439], [4.817, 6.032, 8.451], [1.429, 4.197, 3.919], [12.352, 4.729, 1.978], [1.029, 5.966, 10.773], [10.236, 10.867, 3.094], [3.672, 3.426, 8.064], [1.027, 9.211, 6.712], [1.413, 11.638, 5.255], [0.719, 3.283, 8.909], [12.569, 0.866, 6.564], [11.128, 5.425, 12.455], [11.719, 10.861, 5.74], [1.828, 5.611, 8.161], [1.584, 10.111, 9.432], [0.434, 6.739, 0.136], [10.646, 3.004, 0.563], [7.423, 10.842, 3.904], [11.383, 7.688, 11.117], [11.719, 8.066, 6.384], [11.201, 2.825, 7.614], [8.473, 0.259, 3.315], [8.938, 7.419, 12.894], [12.146, 0.841, 12.786], [0.826, 8.678, 11.38], [3.719, 12.768, 6.081], [1.172, 6.622, 5.553], [12.818, 9.013, 4.122], [11.958, 5.331, 6.974], [2.112, 1.33, 7.471], [9.873, 0.177, 11.865], [9.164, 11.629, 5.647], [9.575, 1.487, 5.543], [11.852, 9.741, 8.785], [5.695, 0.015, 3.173]], "Y": [[3.696, 12.384, 9.188], [5.769, 8.945, 8.339], [3.982, 2.424, 4.82], [1.966, 9.414, 1.343], [11.339, 8.232, 1.536], [6.409, 6.574, 1.443], [4.308, 9.961, 11.259], [2.592, 1.765, 1.783], [12.819, 0.632, 9.87], [8.238, 11.098, 0.658], [3.371, 1.989, 10.753], [0.575, 3.386, 12.137], [6.643, 3.938, 6.624], [3.9, 5.976, 3.436], [8.271, 1.592, 8.154], [7.124, 3.175, 3.398], [6.668, 11.565, 7.404], [4.886, 3.827, 0.187], [6.549, 3.827, 10.071], [8.78, 9.368, 10.315], [5.271, 9.898, 1.784], [0.206, 11.878, 2.412], [7.855, 1.743, 0.44], [4.804, 12.853, 0.384], [11.53, 10.767, 12.069], [6.974, 12.727, 10.679], [9.565, 5.51, 2.441], [1.748, 12.016, 12.169], [10.377, 12.262, 8.4], [6.256, 6.957, 11.101], [3.302, 6.902, 12.516], [10.141, 2.845, 10.668]]}}, "structure_relaxed_by_dft": {"cubic_cell_side_angstrom": 12.944, "positions_angstrom": {"W": [[3.489, 5.079, 6.072], [11.967, 3.074, 4.774], [9.829, 8.646, 4.47], [0.525, 11.649, 7.777], [10.491, 0.046, 1.576], [9.617, 4.055, 5.493], [8.358, 4.86, 12.588], [5.261, 1.408, 7.508], [11.39, 0.173, 4.283], [1.831, 4.867, 1.412], [7.529, 6.485, 4.107], [3.301, 10.253, 7.252], [6.65, 0.722, 5.393], [3.507, 7.746, 6.428], [0.253, 7.515, 8.677], [3.225, 12.216, 3.417], [3.434, 4.81, 10.276], [7.447, 8.952, 5.687], [12.582, 2.016, 2.258], [7.61, 6.67, 8.297], [2.592, 9.111, 4.335], [8.236, 8.559, 2.487], [11.816, 5.086, 9.574], [1.13, 3.534, 6.295], [0.897, 6.92, 2.976], [9.142, 5.98, 10.455], [9.429, 9.455, 7.232], [9.292, 4.618, 8.137], [2.994, 7.767, 9.233], [5.861, 6.666, 6.024], [9.2, 6.579, 6.085], [10.092, 2.428, 3.039], [4.756, 10.598, 4.966], [5.536, 8.359, 4.097], [11.745, 6.076, 4.358], [10.389, 7.227, 8.531], [1.242, 1.212, 4.402], [4.815, 5.996, 8.415], [1.451, 4.171, 3.851], [12.294, 4.675, 1.965], [1.001, 5.95, 10.762], [10.233, 10.833, 3.134], [3.614, 3.403, 8.055], [1.022, 9.176, 6.776], [1.479, 11.591, 5.316], [0.73, 3.196, 8.845], [12.581, 0.853, 6.577], [11.073, 5.371, 12.401], [11.662, 10.808, 5.803], [1.86, 5.57, 8.107], [1.646, 10.055, 9.426], [0.326, 6.713, 0.173], [10.583, 2.977, 0.58], [7.331, 10.797, 3.805], [11.394, 7.63, 11.047], [11.657, 8.026, 6.355], [11.193, 2.815, 7.586], [8.469, 0.28, 3.264], [8.938, 7.356, 12.798], [12.103, 0.771, 12.759], [0.898, 8.658, 11.443], [3.874, 12.789, 5.966], [1.189, 6.647, 5.568], [12.764, 9.001, 4.156], [11.926, 5.334, 6.954], [2.105, 1.298, 7.325], [9.829, 0.183, 11.862], [9.113, 11.557, 5.505], [9.486, 1.416, 5.542], [11.775, 9.661, 8.775], [5.757, 12.933, 3.153]], "Y": [[3.68, 12.394, 9.114], [5.741, 8.959, 8.27], [3.997, 2.481, 4.661], [2.126, 9.153, 1.399], [11.278, 8.319, 1.537], [6.396, 6.553, 1.353], [4.304, 9.961, 11.22], [2.477, 1.785, 1.671], [12.789, 0.59, 9.881], [8.207, 11.103, 0.654], [3.403, 1.96, 10.775], [0.482, 3.335, 12.055], [6.602, 3.933, 6.597], [3.854, 6.087, 3.371], [8.208, 1.657, 8.202], [7.165, 3.222, 3.375], [6.723, 11.593, 7.417], [4.853, 3.818, 0.215], [6.481, 3.815, 10.102], [8.774, 9.407, 10.282], [5.316, 9.896, 1.729], [0.266, 11.717, 2.364], [7.777, 1.793, 0.421], [4.759, 12.889, 0.447], [11.496, 10.705, 11.98], [6.907, 12.668, 10.736], [9.508, 5.487, 2.362], [1.773, 11.858, 12.126], [10.281, 12.27, 8.366], [6.296, 7.043, 10.998], [3.326, 6.841, 12.4], [10.081, 2.805, 10.622]]}}, "notes_on_the_results": {"why_null": "Values of youngs_modulus_gpa, bulk_modulus_gpa and shear_modulus_gpa that aren't known to be sound are left out."}, "run_times": ["melt and quench on the learned potential PET-MAD-S 1.6, 6 runs (97 to 103 atoms): 4,316 to 4,996 s each on 4 vCPUs (Intel Xeon).", "r²SCAN relaxation in VASP, 6 runs (97 to 103 atoms): 1,431 to 3,894 s each on 16 vCPUs (AMD EPYC, Intel Xeon).", "r²SCAN elastic constants in VASP, 6 runs (97 to 103 atoms): 1,515 to 4,755 s each on 16 vCPUs (AMD EPYC, Intel Xeon)."]}